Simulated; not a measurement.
{"formula": "Sc2SnS", "space_group": "R3m", "property": "electric field gradients and quadrupole couplings", "method": {"name": "r²SCAN", "program": "dft", "known_error": "In our tests on 74 crystals, 83 quadrupole couplings of various elements lay typically 10% from the measured ones, and within 25% four times in five, though small ones can be far off."}, "notes": ["The gradients are for atoms at rest. Vzz is the tensor's principal value of largest size. A coupling is the size of eQVzz/h, for the isotope's tabulated quadrupole moment Q (Stone, IAEA, INDC(NDS)-0833, 2021). A site's number counts its element's sites in the structure's order.", "Spin–orbit coupling is left out, which can move the gradients at and beside Sn. In our tests it moved some heavy elements' by next to nothing, and Bi's in Bi₂Se₃ by over half."], "caution": "Some of these results are doubtful; see the notes after them.", "structure": {"cell": {"a": 3.559, "c": 22.667}, "sites": [["Sc", "3a", 0, 0, 0], ["Sc", "3a", 0, 0, 0.201], ["Sn", "3a", 0, 0, 0.433], ["S", "3a", 0, 0, 0.6015]], "relaxed_in": "r²SCAN", "starting_structure": "a calculated one from the Alexandria database"}, "values": {"sites": {"Sc1": {"Vzz_1e21_V_per_m2": -0.28, "asymmetry": 0.0, "Vzz_axis": "along c", "isotope": "45Sc", "quadrupole_coupling_size_MHz": 1.47, "highest_NQR_line_MHz": 0.315}, "Sc2": {"Vzz_1e21_V_per_m2": -0.39, "asymmetry": 0.0, "Vzz_axis": "along c", "isotope": "45Sc", "quadrupole_coupling_size_MHz": 2.07, "highest_NQR_line_MHz": 0.443}, "Sn": {"Vzz_1e21_V_per_m2": -30.0, "asymmetry": 0.0}, "S": {"Vzz_1e21_V_per_m2": 0.39, "asymmetry": 0.0, "isotope": "33S", "quadrupole_coupling_size_MHz": 0.659, "highest_NQR_line_MHz": 0.33}}}, "ground_state": {"method": "r²SCAN", "program": "dft", "energy_above_hull_meV_per_atom": 79, "magnetic_order": "none"}, "notes_on_the_results": {"notes": ["At Sn and S, a coarser mesh of k-points may change the gradient by up to a quarter, or by 0.04 × 10²¹ V/m² where it is small."]}, "run_times": {"this_property": ["r²SCAN single point with electric field gradients, 2 runs (4 atoms): 12 s (6,125 k-points) and 25 s (16,000 k-points) on 16 vCPUs (AMD EPYC)."]}}